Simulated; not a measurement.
{"title": "HCl breaking the Sn–Si back bond of (*Si)₂(*SiCl)SnCl, on Si(100)-(2×1), with one Cl on each dimer atom", "sort": "cleavage of a back bond", "process": "chemical etching, by neutral molecules or atoms in a vacuum, with no ions, light or solvent", "equation": "(*Si)₂(*SiCl)SnCl + HCl(g) → (*Si)(*SiCl)SnCl₂ + *SiH", "notation": "A star marks an atom that is bound to the rest of the solid, a dot a dangling bond, and (g) one molecule or atom in the gas.", "surface": "Si(100)-(2×1), with one Cl on each dimer atom. Sn took the place of the reacting Si atom.", "molecules": ["HCl, hydrogen chloride"], "series": [{"series": "A molecule breaks one of a surface atom's bonds (the proton's relay: none; the surface: Si(100)-(2×1), with one Cl on each dimer atom; the site: 1; the bond: to *Si (a back bond); the atom's end groups: Cl; the atom's bonds to the solid: 3; the reacting element: Sn)", "what_changes": "the etchant", "here": "HCl"}, {"series": "A molecule breaks one of a surface atom's bonds (the etchant: HCl; the proton's relay: none; the surface: Si(100)-(2×1), with one Cl on each dimer atom; the site: 1; the atom's end groups: Cl; the atom's bonds to the solid: 3; the reacting element: Sn; the kind of bond: one to the solid)", "what_changes": "the bond", "here": "to *Si (a back bond)"}, {"series": "A molecule breaks one of a surface atom's bonds (the etchant: HCl; the proton's relay: none; the surface: Si(100)-(2×1), with one Cl on each dimer atom; the site: 1; the bond: to *Si (a back bond); the atom's end groups: Cl; the atom's bonds to the solid: 3)", "what_changes": "the reacting element", "here": "Sn"}, {"series": "A molecule breaks one of a surface atom's bonds (the etchant: HCl; the proton's relay: none; the surface: Si(100)-(2×1), with one Cl on each dimer atom; the site: 1; the atom's end groups at first: Cl; the reacting element: Sn; the kind of bond: one to the solid; the earlier steps' gas: Cl₂)", "what_changes": "the number of earlier steps on that atom, and where an atom has unlike bonds the one that breaks", "here": "0, (*Si)₂(*SiCl)SnCl, bond to *Si (a back bond)"}, {"series": "A molecule breaks one of a surface atom's bonds (the etchant: HX; the proton's relay: none; the surface: Si(100)-(2×1), with one X on each dimer atom; the site: 1; the bond: to *Si (a back bond); the atom's end groups: X; the atom's bonds to the solid: 3; the reacting element: Sn)", "what_changes": "the halogen X", "here": "Cl"}], "method": {"slab": "The slab was cut from the bulk crystal, with 7 atomic layers and an H-capped back. The lowest 2 layers and their H are held. For this record DFT relaxed all but the 32 held atoms of the slab's 80 (SnSi₅₅H₁₆Cl₈), in a periodic cell of 10.87 by 10.87 Å at 90° (1.18 nm²) that is 27.5 Å high. The cell's sides and the held atoms' places were set beforehand, with our DFT code, another plane-wave PAW code.", "dft": "Plane-wave PAW DFT in VASP 6.6.1, with a cutoff of 500 eV, a 2×2 mesh of k-points shifted from Γ by 0.5 and 0.5 of a step, Gaussian smearing of 0.01 eV and a dipole correction. Each gas is one molecule in a box, at the same cutoff. The PAW datasets are VASP's Cl_h, H_GW, Si and Sn_d, whose projectors are applied in real space on slabs. Structures were converged on r²SCAN+rVV10's own forces, to 0.03 eV/Å unless a doubt says otherwise, by our optimiser, in which a learned potential only chooses the next point. Each energy is then a single point from a fresh start, with its total moment held at a whole number. Where a closed shell on a slab had orbitals that polarise easily, or a narrow gap, a start with opposed moments was tried too, and a triplet if that won, if the gap was narrow or, in r²SCAN+rVV10, if one atom had filled and empty levels close together. A molecule with a small gap was tried at other total moments. Other methods began from r²SCAN+rVV10's moments, and on a slab kept an open shell's total. The lowest state is given, and that search can miss a lower one. The values in HSE06-D3(BJ), rev-vdW-DF2 and RPBE are such single points on r²SCAN+rVV10's structures, and not those methods' own minima or saddles. RPBE has no dispersion term, so can put a state that dispersion binds, as it does a large adsorbed molecule, far too high. Short launches in RPBE start each run, seed its spins, and print the charges of r²SCAN+rVV10's orbitals, which they then hold still. Their energies and forces, of which VASP can warn, aren't used. HSE06's exact exchange is on VASP's coarser grid (PRECFOCK = Fast), which by an estimate puts about 1% of such cases off by 0.02 to 0.05 eV, or over 10% of a small value.", "search": "Paths were searched with the potential PET-MAD (PET-MAD-S 1.6, learned from r²SCAN without spin), with D3(BJ) added. From 2 choices of reacting atoms it relaxed 96 poses with the bonds half made, tried to climb from 2 of them to saddles, and drove the bonds from 10 other starts, and found 11 paths, repeats included. 4 of the lowest paths were then tried in DFT. The record gives one that runs downhill from the gas if there is one, and otherwise the lowest, preferring those without side reactions. Each saddle has a negative curvature in DFT, and was followed down on both sides. A lower path, or another reaction altogether, may exist. Any barrier between the gas and the path's start wasn't searched for in DFT. Beside those counts, a second search from 22 new starts, with another learned potential, offered DFT two further paths. The lowest product was also sought by a second search, from new starts.", "clusters": "A value “on a cluster” is the slab's in HSE06-D3(BJ), plus the named method's less HSE06-D3(BJ)'s on H16Cl2Si8Sn, which is cut from each structure around the reacting atoms, with H on its 15 cut bonds. A gas is its own cluster. Those runs are PySCF's, all-electron and scalar-relativistic (X2C), with density fitting and no counterpoise correction. The functionals are in x2c-TZVPPall with added diffuse functions, and the VV10 and rVV10 terms are evaluated on densities that were converged without them. Whatever the cluster leaves out, such as most of a molecule's binding by dispersion, stays the hybrid's. As a test of the cut, the change from r²SCAN+rVV10 to HSE06-D3(BJ) in the barrier differs by 0.02 eV between cluster and slab, or 1% of that value. In six steps of deposition, ωB97M-V's values on a cluster lay a mean 0.07 eV (6%) from its values on the whole slab in our DFT code, mostly binding more, and 0.19 eV (25%) for one adsorption.", "zero_point_terms": "They are harmonic, from the vibrations of 10 atoms at and around the reacting bonds, with all the others held. DFT's are from central differences of 0.03 Å, which soften the turning of an X–H, so that a free H₂'s or HF's reads up to about 200i cm⁻¹. "}, "known_errors": ["Where 17 saddles from the same search were set against experiments, mostly for small molecules on silicon and metals, r²SCAN+rVV10's energy from the gas was off by 0.38 eV on average (70% of their mean size), and too low in 16. Against seven measured activation energies of eliminations from silanes, halodisilanes and germanes in the gas, r²SCAN+rVV10 with zero-point terms was off by 0.18 eV on average (8%), and missed our mark on the changes between like reactions (0.28 eV off, or about 100% of their mean size). On those molecules ωB97M-V (7%) and CCSD(T) (5%) met our marks. The highest step of one atom's removal didn't predict the measured activation energies of eight whole etches of Si and SiO₂, and missed our mark. Three of those, all by halogens or their atoms, had a stage for which no path to a stable product was found, and the other five were off by 0.8 eV on average (about 80%). These checks, and any counts of repeated searches, are from calculations in our DFT code, another code. The quickest 26 of 28 steps that were searched afresh in both codes had the same sort of outcome, though in one a search found only a part of the path. Their r²SCAN+rVV10 barriers and other energies differed by a mean 0.018 eV (under 2%), and by at most 0.05 eV but for two reaction energies (0.13 and 0.28 eV), whose searches probably found different products. The other 2 weren't compared.", "In a random 44 steps with a whole barrier, a harder search from another seed moved that by a mean 0.04 eV (3%), and lowered no highest saddle by over 0.05 eV, but in two it found only a barrier 0.3 or 0.5 eV (5 or 48%) higher. Of eight with a partial or stray path, it lowered one by 1.05 eV (75% of those barriers' mean). Of 11 with no barrier, it gave a saddle in one. ", "Energies are electronic ones, extrapolated to no smearing, with no zero-point, thermal or entropy terms and no spin–orbit coupling. They hold for this slab and coverage, and the slab's size wasn't varied for this case."], "doubts": ["Some of these results are doubtful; see the notes after them."], "reacting_bonds": {"mechanism_searched": "The reacting Sn atom gains Cl, and the Si atom from which it parts gains H.", "site_and_mechanism": "directly", "bonds_to_form": ["Sn49–Cl81", "Si48–H82"], "bonds_to_break": ["Cl81–H82", "Sn49–Si48"]}, "outcome": "One saddle was found on the path.", "values": [{"quantity": "barrier", "definition": "The energy of the saddle less that of the adsorbed complex. The path itself starts 0.41 eV above the latter, and no barrier between those two was calculated.", "eV": {"r²SCAN+rVV10": 1.55, "HSE06-D3(BJ)": 1.71, "rev-vdW-DF2": 1.47, "RPBE": 2.04, "ωB97M-V on a cluster": 1.95}, "agreement": "The slab's 3 methods with dispersion span 0.24 eV, or 15% of r²SCAN+rVV10's value.", "zero_point_term_to_add_eV": {"r²SCAN+rVV10": -0.09}}, {"quantity": "saddle's energy from the gas", "definition": "The energy of the saddle less that of the reactants apart. It's negative where the saddle lies below the gas's level.", "eV": {"r²SCAN+rVV10": 1.34, "HSE06-D3(BJ)": 1.51, "rev-vdW-DF2": 1.28, "RPBE": 2.07, "ωB97M-V on a cluster": 1.78}, "agreement": "The slab's 3 methods with dispersion agree on the sign, and span 0.23 eV, or 17% of r²SCAN+rVV10's value. RPBE, without dispersion, has the same sign as r²SCAN+rVV10.", "zero_point_term_to_add_eV": {"r²SCAN+rVV10": -0.06}}, {"quantity": "reverse barrier", "definition": "The energy of the saddle less that of the path's end.", "eV": {"r²SCAN+rVV10": 1.18, "HSE06-D3(BJ)": 1.21, "rev-vdW-DF2": 1.1, "RPBE": 1.13, "ωB97M-V on a cluster": 1.52}, "agreement": "The slab's 3 methods with dispersion span 0.11 eV, or 9% of r²SCAN+rVV10's value.", "zero_point_term_to_add_eV": {"r²SCAN+rVV10": -0.11}}, {"quantity": "largest rise", "definition": "Each method's own largest rise from one state to a later one, between the reactants and the products, among the states that it calculated. In r²SCAN+rVV10 it's from the adsorbed complex to the saddle.", "eV": {"r²SCAN+rVV10": 1.55, "HSE06-D3(BJ)": 1.71, "rev-vdW-DF2": 1.47, "RPBE": 2.07, "ωB97M-V on a cluster": 1.95}, "agreement": "The slab's 3 methods with dispersion span 0.24 eV, or 15% of r²SCAN+rVV10's value.", "zero_point_term_to_add_eV": {"r²SCAN+rVV10": -0.09}}, {"quantity": "adsorption energy", "definition": "The energy of the adsorbed complex less that of the reactants apart. It's negative where the gas binds, before it reacts. Only places near the reacting sites were searched.", "eV": {"r²SCAN+rVV10": -0.2, "HSE06-D3(BJ)": -0.2, "rev-vdW-DF2": -0.19, "RPBE": 0.03, "ωB97M-V on a cluster": -0.17}, "agreement": "The slab's 3 methods with dispersion agree on the sign, and span 0.01 eV, or 5% of r²SCAN+rVV10's value.", "zero_point_term_to_add_eV": {"r²SCAN+rVV10": 0.03}}, {"quantity": "reaction energy", "definition": "The energy of the path's end less that of the reactants apart. It's negative where the step releases energy. The product is the minimum in which this path ends, and may not be the lowest.", "eV": {"r²SCAN+rVV10": 0.16, "HSE06-D3(BJ)": 0.31, "rev-vdW-DF2": 0.18, "RPBE": 0.94, "ωB97M-V on a cluster": 0.26}, "agreement": "The slab's 3 methods with dispersion agree on the sign, and span 0.15 eV, or 94% of r²SCAN+rVV10's value. RPBE, without dispersion, has the same sign as r²SCAN+rVV10.", "zero_point_term_to_add_eV": {"r²SCAN+rVV10": 0.05}}], "rate_constants": {"about": "log₁₀ of rates in s⁻¹ over one saddle at one site, by harmonic transition-state theory. Each takes its method's energies, and r²SCAN+rVV10's quantum vibrations of the atoms that the zero-point terms cover, with those under 50 cm⁻¹ raised to that. The spread is that of the methods with dispersion. It isn't the whole error, since tunnelling, other paths, anharmonic motion and the other atoms' entropy are left out. None is given where a barrier is too low for the theory, or from a molecule that the method binds by under 3kT. They haven't been checked against measurements, and aren't rates of growth or etching.", "tables": [{"of": "From the gas over the saddle. It's for a free site and an ideal gas at 1 Torr, and holds while adsorbed molecules mostly desorb again. None is given where they would mostly fill the site.", "rates": [{"celsius": 25, "log10_per_second": {"r²SCAN+rVV10": -19.0, "HSE06-D3(BJ)": -21.9, "rev-vdW-DF2": -17.9, "RPBE": -31.4, "ωB97M-V on a cluster": -26.3}, "spread_in_decades": 8.4}, {"celsius": 250, "log10_per_second": {"r²SCAN+rVV10": -9.6, "HSE06-D3(BJ)": -11.3, "rev-vdW-DF2": -9.0, "RPBE": -16.7, "ωB97M-V on a cluster": -13.8}, "spread_in_decades": 4.8}, {"celsius": 600, "log10_per_second": {"r²SCAN+rVV10": -4.5, "HSE06-D3(BJ)": -5.5, "rev-vdW-DF2": -4.1, "RPBE": -8.7, "ωB97M-V on a cluster": -7.0}, "spread_in_decades": 2.9}]}, {"of": "From the adsorbed complex over the saddle. The molecule can desorb instead, so this doesn't rank gases by how readily they react.", "rates": [{"celsius": 25, "log10_per_second": {"r²SCAN+rVV10": -12.9, "HSE06-D3(BJ)": -15.8, "rev-vdW-DF2": -11.6, "RPBE": null, "ωB97M-V on a cluster": -19.8}, "spread_in_decades": 8.2}, {"celsius": 250, "log10_per_second": {"r²SCAN+rVV10": -2.5, "HSE06-D3(BJ)": -4.1, "rev-vdW-DF2": -1.7, "RPBE": null, "ωB97M-V on a cluster": -6.4}, "spread_in_decades": 4.7}]}, {"of": "Backwards from the path's end over the saddle.", "rates": [{"celsius": 25, "log10_per_second": {"r²SCAN+rVV10": -5.3, "HSE06-D3(BJ)": -5.8, "rev-vdW-DF2": -3.9, "RPBE": -4.5, "ωB97M-V on a cluster": -11.0}, "spread_in_decades": 7.1}, {"celsius": 250, "log10_per_second": {"r²SCAN+rVV10": 2.6, "HSE06-D3(BJ)": 2.4, "rev-vdW-DF2": 3.4, "RPBE": 3.1, "ωB97M-V on a cluster": -0.6}, "spread_in_decades": 4.0}, {"celsius": 600, "log10_per_second": {"r²SCAN+rVV10": 6.9, "HSE06-D3(BJ)": 6.8, "rev-vdW-DF2": 7.4, "RPBE": 7.2, "ωB97M-V on a cluster": 5.0}, "spread_in_decades": 2.4}]}]}, "notes": ["A separate search over sites and conformers found no product of this equation alone that lies more than 0.05 eV below this path's."], "states": {"about": "All of these are r²SCAN+rVV10's, unless a key names another method. An atom's number is its place in the cell, and a bonded neighbour is any atom within about 1.3 times the sum of the covalent radii, which at a saddle can be a mere contact. Energies count from the surface before the step, with any arriving gas far away. An imaginary wavenumber is from DFT's curvature along a direction that the optimiser's model gave, so its size is roughly a lower limit. Stiff vibrations are the harmonic ones above 1300 cm⁻¹, of the atoms around the reacting bonds alone. A slab's gap and edges are those of the whole thin slab at its k-points, surface states and underside included, so they aren't the material's own. Those points omit Γ, so they can overstate even the slab's gap, and serve only to compare states. Where a molecule has no bound empty level, its LUMO is a state of its box. The dipole is the whole cell's, and is positive where its positive end is on top. Bader's charges are left out where their basins were doubtful, and on a slab with covalent bonds between like atoms, where their signs can mislead. Hirshfeld's are on another scale, and are usually several times smaller. ", "in_order": [{"state": "the surface before the step", "is": "a minimum", "lengths_Å": {"Sn49–Si48": 2.57}, "bonded_neighbours_Å": {"Si48": "Si56 2.33, Si36 2.36, Si33 2.36, Sn49 2.57", "Sn49": "Cl73 2.34, Si41 2.57, Si48 2.57, Si52 2.63"}, "hirshfeld_charges_e": {"Si48": -0.03, "Sn49": 0.21}, "gap_eV": {"r²SCAN+rVV10": 1.48, "HSE06-D3(BJ)": 1.92}, "band_edges_from_the_vacuum_eV": {"r²SCAN+rVV10": {"highest_filled": -6.24, "lowest_empty": -4.77}, "HSE06-D3(BJ)": {"highest_filled": -6.58, "lowest_empty": -4.66}}, "dipole_e_Å": -0.73}, {"state": "the arriving gas", "is": "a molecule of HCl", "lengths_Å": {"Cl81–H82": 1.28}, "stiff_vibrations_per_cm": [2979], "bonded_neighbours_Å": {"Cl81": "H82 1.28", "H82": "Cl81 1.28"}, "hirshfeld_charges_e": {"Cl81": -0.11, "H82": 0.11}, "homo_lumo_gap_eV": {"r²SCAN+rVV10": 7.79, "HSE06-D3(BJ)": 8.3}}, {"state": "the adsorbed complex", "is": "a minimum off the path, the lowest that was found with the gas whole, which may lie at another site", "energy_eV": -0.2, "lengths_Å": {"Cl81–H82": 1.29, "H82–Cl73": 2.41, "Cl81–Cl75": 3.63}, "stiff_vibrations_per_cm": [2841], "bonded_neighbours_Å": {"Cl73": "Sn49 2.36", "Cl75": "Si51 2.05", "Cl81": "H82 1.29", "H82": "Cl81 1.29"}, "hirshfeld_charges_e": {"Cl73": -0.15, "Cl75": -0.08, "Cl81": -0.13, "H82": 0.06}, "gap_eV": {"r²SCAN+rVV10": 1.49, "HSE06-D3(BJ)": 1.92}, "dipole_e_Å": -0.92}, {"state": "the path's start", "is": "a minimum", "energy_eV": 0.21, "lengths_Å": {"Sn49–Cl81": 3.59, "Si48–H82": 3.33, "Cl81–H82": 1.3, "Sn49–Si48": 2.58}}, {"state": "the saddle", "is": "a saddle", "energy_eV": 1.34, "lengths_Å": {"Sn49–Cl81": 2.66, "Si48–H82": 1.77, "Cl81–H82": 1.56, "Sn49–Si48": 2.93}, "angles_deg": {"H82–Cl81–Sn49": 57, "Si48–Sn49–Cl81": 73, "Cl81–H82–Si48": 179, "Sn49–Si48–H82": 49}, "imaginary_wavenumber_per_cm": 711, "bonded_neighbours_Å": {"Si48": "H82 1.77, Si56 2.34, Si36 2.35, Si33 2.37, Sn49 2.93", "Sn49": "Cl73 2.38, Cl81 2.66, Si41 2.58, Si52 2.63, Si48 2.93", "Cl81": "H82 1.56, Sn49 2.66", "H82": "Cl81 1.56, Si48 1.77"}, "hirshfeld_charges_e": {"Si48": -0.04, "Sn49": 0.29, "Cl81": -0.07, "H82": -0.01}, "gap_eV": {"r²SCAN+rVV10": 1.34, "HSE06-D3(BJ)": 1.77}, "dipole_e_Å": -0.8}, {"state": "the path's end", "is": "a minimum", "energy_eV": 0.16, "lengths_Å": {"Sn49–Cl81": 2.34, "Si48–H82": 1.48, "Cl81–H82": 2.77, "Sn49–Si48": 3.6}, "stiff_vibrations_per_cm": [2186], "bonded_neighbours_Å": {"Si48": "H82 1.48, Si33 2.34, Si36 2.34, Si56 2.35", "Sn49": "Cl81 2.34, Cl73 2.36, Si52 2.63, Si41 2.66", "Cl81": "Sn49 2.34", "H82": "Si48 1.48"}, "hirshfeld_charges_e": {"Si48": 0.05, "Sn49": 0.32, "Cl81": -0.16, "H82": -0.1}, "gap_eV": {"r²SCAN+rVV10": 1.56, "HSE06-D3(BJ)": 2.01}, "dipole_e_Å": -0.83}]}, "structures": {"about": "Positions in Å of the reacting groups and the atoms that hold them, with the vacuum along +z. The minima and saddles are r²SCAN+rVV10's. The slab is periodic in its plane, so two bonded atoms may be printed a cell apart.", "the path's start": "Si33 -0.03 5.44 12.53; Si36 2.70 2.74 12.29; Si41 4.17 6.82 13.70; Si48 1.34 3.97 13.80; Sn49 3.31 4.91 15.18; Si52 5.12 3.04 14.95; Si56 0.50 2.08 14.91; Cl73 3.31 5.29 17.49; Cl81 0.08 5.61 16.60; H82 -0.02 4.33 16.82", "the saddle": "Si33 -0.03 5.42 12.47; Si36 2.75 2.74 12.27; Si41 4.20 6.83 13.74; Si48 1.35 3.96 13.72; Sn49 3.52 4.99 15.41; Si52 5.12 2.94 14.98; Si56 0.46 2.15 14.89; Cl73 4.39 5.35 17.60; Cl81 1.23 5.83 16.47; H82 1.31 4.96 15.18", "the path's end": "Si33 -0.08 5.43 12.39; Si36 2.71 2.72 12.24; Si41 4.25 6.82 13.85; Si48 1.28 3.97 13.61; Sn49 3.86 5.11 15.85; Si52 5.14 2.97 15.02; Si56 0.48 2.20 14.94; Cl73 5.27 5.45 17.71; Cl81 1.84 5.22 17.01; H82 2.19 4.94 14.28"}, "notes_on_the_results": {"doubts": ["The path's start lies 0.41 eV above the adsorbed complex. No path up to it was converged, so a higher saddle may lie there.", "Another proposed path, which might be lower, came to nothing in DFT. A fragment took another site first."]}, "run_times": ["search for the step's paths with the learned potential PET-MAD and D3(BJ) (82 atoms): 480 s on 16 vCPUs (Intel Xeon).", "starts for a second search with the learned potential PET-MAD and D3(BJ) (82 atoms): 150 s on 8 vCPUs (Intel Xeon).", "searches for saddles and their ends with a learned potential, and not DFT (82 atoms): 27 s on one shared H100.", "single points on a second search's paths with the learned potential PET-MAD and D3(BJ) (82 atoms): 67 s on 4 vCPUs (AMD EPYC).", "search for the lowest product with the learned potential PET-MAD and D3(BJ) (82 atoms): 182 s on 16 vCPUs (AMD EPYC).", "first guesses at the step's saddles with the learned potential PET-MAD and D3(BJ) (82 atoms): 222 s on 16 vCPUs (AMD EPYC).", "relaxations with a learned potential, and not DFT (82 atoms): 34 s on one shared H100.", "checks of the proposed structures with the learned potential PET-MAD and D3(BJ) (82 atoms): 19 s on 8 vCPUs (AMD EPYC).", "single points of a molecule or a capped cluster in HSE06-D3(BJ), ωB97M-V, r²SCAN+rVV10, in a triple-zeta basis, in PySCF, 4 runs (25 to 27 atoms): 260 to 292 s each on 16 vCPUs (AMD EPYC, Intel Xeon).", "single points of a molecule or a capped cluster in HSE06-D3(BJ), ωB97M-V, r²SCAN+rVV10, in a triple-zeta basis, in PySCF (2 atoms): 6 s on 8 vCPUs (AMD EPYC)."]}